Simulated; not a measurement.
{"formula": "Pt2NiSn", "space_group": "I4/mmm", "property": "optical response and colour of a metal", "method": {"name": "r²SCAN", "program": "dft", "known_error": "In our tests on 21 metals, its reflectance near 633 nm missed the measured one by 4 percentage points in the median, but by 19 to 28 in copper, TiN and AuAl₂, and in an earlier test by 38 in VN."}, "notes": ["The spectrum is that of independent particles, without local fields or spin–orbit coupling. The free electrons' damping isn't calculated, but taken as 0.1 eV. The transitions between bands are smeared by 0.1 eV, and their lifetimes, which would smooth peaks and dips, are left out.", "A reflectance is a flat surface's at normal incidence, and the colour is that of its mirror reflection in daylight. They and ε are means over polarisations. The film is free-standing and has that mean ε, and the sunlight is AM1.5G. The sphere is far smaller than the wavelength, and a value for a range is a mean over photon energy.", "These are the figures of the magnetic order that is given, and can change much with that order. The plasma energy and colour can be far off if the moments are false.", "The lowest plasmon is taken as the first energy at which ε₁ rises through zero with an ε₂ under 2, or under 5 if that zero is sharp. The strongest peak of energy loss can lie far higher. Over 8 eV ε₁ often grazes zero, so the plasmon can be many eV wide, and another zero could have counted. Its energy hasn't been tested against measurement."], "caution": "The crystal's structure or ground state is in some doubt; see the notes after the results.", "values": {"unscreened_plasma_energy_of_free_electrons_eV": 3.65, "least_unscreened_plasma_energy_over_polarisations_eV": 3.11, "polarisation_of_plasmon_and_onset": "along c", "lowest_plasmon_eV": 14.96, "interband_onset_eV": null, "reflectance_percent": {"450 nm": 50, "550 nm": 58, "633 nm": 59, "650 nm": 59}, "permittivity_at_633_nm": {"ε1": -4.6, "ε2": 20}, "interband_ε2": {"0.5 eV": 109, "0.75 eV": 46, "1 eV": 33, "1.25 eV": 32, "1.5 eV": 32, "2 eV": 19, "3 eV": 11, "5 eV": 6.3}, "plasmonic_quality_−ε1/ε2_at_633_nm": 0.23, "colour_CIELAB": {"L*": 80, "a*": -1, "b*": 7, "C*": 7}, "sunlight_absorbed_by_an_opaque_piece_percent": 39, "daylight_through_a_10_nm_film_percent": 24, "width_of_hyperbolic_range_eV": 0.0, "absorption_of_a_small_sphere_in_water_um2_per_um3": {"400 to 700 nm": 17, "700 to 1350 nm": 4.6}, "mean_interband_ε2_from_800_to_2500_nm": 43}, "structure": {"cell": {"a": 4.003, "c": 7.567}, "sites": [["Pt", "4d", 0, 0.5, 0.25], ["Ni", "2a", 0, 0, 0], ["Sn", "2b", 0, 0, 0.5]], "relaxed_in": "r²SCAN", "starting_structure": "a calculated one from the Alexandria database"}, "ground_state": {"method": "r²SCAN", "program": "dft", "energy_above_hull_meV_per_atom": 60, "magnetic_order": "antiferromagnetic", "kind_of_order_is_decided_in_this_method": false}, "notes_on_the_results": {"notes": ["The free electrons' plasma energy is 3.65 eV (3.1 across c and 4.5 along c). The plasmon is given for light polarised along c, where the crystal conducts best. That polarisation's ε₁ first rises through zero at 1.85 eV, but with an ε₂ of 18 that is too damped to count as a plasmon. The lowest zero that is sharp, or has little loss, is the plasmon at 14.96 eV.", "Up to 8 eV, the mean ε₂ of the transitions between bands has a local peak of 9.2 at 5.4 eV. For light polarised along c, the ε₂ of the transitions between bands is already over 1 at 0.3 eV, the lowest energy that is looked at, so no onset is given. A clear window, in which it stays under 1 just above the plasmon, is looked for only where the plasmon lies under 5 eV.", "At 633 nm, by axis, ε is −8.0 + 20i across c and 2.1 + 19i along c. Depending on the polarisation, it reflects 62% across c and 52% along c, a contrast of 11 points by the unrounded values.", "Between 0.5 and 5 eV, a small sphere of it in water absorbs with its most prominent peak at 4.36 eV, where its cross-section for each volume is 57 μm² per μm³ and ε is −1.1 + 6.7i for the polarisation that absorbs most. The sphere's plasmon needs ε₁ near −3.5 and a small ε₂.", "From 2.95 eV to 3.59 eV, ε₁ is negative for one polarisation and positive for another, and that is the widest of several such stretches. But to count as hyperbolic it has to be larger in size than ε₂ in both, and no such range is 0.05 eV wide. Within that stretch it comes nearest at 3.36 eV, where ε is 1.8 + 11i across c and −3.6 + 10i along c.", "The remaining notes are on the crystal's structure and ground state.", "Another structure of this formula, one built by analogy with a form of Pt₂NiGe, in space group P4/mmm, lies 40 meV per atom below the crystal.", "The magnetic order is undecided, since the lowest states are too close to rank with confidence. Only some starts reach its moments, and DFT often gives such a metal moments that the real one lacks, so this one's may not be real."]}, "run_times": {"this_property": ["r²SCAN single point with independent-particle optics (8 atoms, 1,728 k-points, 138 bands, k·p interpolation between the k-points, spin-polarised): 72 s on 16 vCPUs (AMD EPYC)."]}}